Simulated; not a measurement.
{"step": "Zr(MeCp)(CH3)* → Zr(CH3)* + (MeCp)*", "abbreviations": {"MeCp": "methylcyclopentadienyl, C6H7"}, "face": "D0₂₃-ZrAl₃(110)", "about": "Part of a network of reactions for the thermal atomic layer deposition of ZrAl3 on itself. The slab was cut from the crystal at rev-vdW-DF2's lattice (a = 4.007, c = 17.296 Å), and is 8.6 Å thick, with its lowest 57% of atoms held and Al outermost. In rev-vdW-DF2 it had the lowest surface energy of 26 endings of 5 low-index faces that aren't polar, each in its smallest cell, at chemical potentials midway between those of the film's equilibria with its two neighbouring solids. In rev-vdW-DF2's tests of this slab with Cl, CO and an adatom, a finer k-mesh than the energies' moved an energy of adsorption by up to 0.03 eV (1.9%), a wider cell (where the site was the same) by 0.01 eV (0.7%), and more held layers by 0.05 eV (3.6%), where the percentages are of those energies' mean size. The film is taken to be this form of the crystal, though it may grow in another, or be amorphous.", "method": "Plane-wave PAW DFT in our DFT code. rev-vdW-DF2 made the structures and vibrations, from starts that learned potentials proposed, and r²SCAN+rVV10, optB88-vdW and RPBE are single points on those structures. optB88-vdW is close kin to rev-vdW-DF2, so their agreement shows little, and RPBE has no dispersion, so it binds large fragments too weakly. A star marks what is adsorbed. Each fragment is alone in its cell on a clean face, where a film that grows is crowded and rough. Energies are electronic, with no zero-point energy unless they say so. The slab is Al66Zr18, with its lowest 48 atoms held, in a cell of 1.47 nm² by 27.5 Å, with a dipole correction. Its k-mesh is 2×2 shifted for structures and 3×3 shifted for energies, which are extrapolated from a Gaussian smearing of 0.2 eV. Each energy had a search for lower electronic states. rev-vdW-DF2's also tested for a magnet, and the other methods have spin only where it found one. Wavenumbers are with the slab held still, so by the reduced mass the stretch of a bond to one of its atoms is too low, by up to about half where that atom is much the lighter. Reactants and products are each at their lowest found, and apart, from runs that aren't among those timed here. Atoms count as bonded within 1.22 times the sum of their covalent radii plus 0.1 Å, and hollows of different stacking aren't told apart.", "search": "The learned potential PET-MAD began 64 scans, and refined the lowest, which it also tried at 24 other places. Another learned potential climbed from 32 copies of the lowest tops. DFT tried 4 of the lowest paths, and a lower one may exist. Moves between sites and conformers are taken to be faster than the step. One calculator jumped between all these structures, which is the likely cause of any warning on its trajectory's energy.", "known_errors": ["Against 15 barriers of small molecules on Ru, Rh, Ir and NiAl, derived from measurements (three are those of functionals that match molecular beams, one of them RPBE), the mean absolute error was 0.41 eV (46% of the mean size) in rev-vdW-DF2, 0.50 (55%) in r²SCAN+rVV10, 0.35 (39%) in optB88-vdW and 0.16 (18%) in RPBE. On average rev-vdW-DF2 put the 7 from the gas 0.56 eV (77%) too low, the 5 splittings on the surface 0.29 eV (31%) too low and the 3 recombinations 0.28 eV (22%) too high. In rev-vdW-DF2, 29 differences between them of over 0.2 eV (0.87 on average) were 58% off, and 86% had the right sign. So rev-vdW-DF2 missed our pass mark (0.2 eV and 25%, with differences under 50% off and 85% right in sign). RPBE met it. Trends between faces are barely tested. No measured case had a halogen, a precursor or a large ligand, or was on Mo or a silicide.", "In all 26 whole reactions that were checked against tabulated enthalpies (of metal halides, carbonyls and RuO₄), all four methods put the way from the gaseous precursor to the film too far uphill, by a mean 1.6 to 1.9 eV a molecule (47% to 57% of the mean size). Their spread doesn't show this error, and how it's shared among the steps is unknown.", "A random 162 steps were searched again on PET-MAD alone, about three times as hard and from another seed. In rev-vdW-DF2 its top was over 0.1 eV lower (about 14% of a typical barrier) in 24, and that much higher in 11. Only 10 of the lower ones were converged saddles that lead to the products, and those were at most 0.5 eV lower.", "As a test of the program alone, VASP made r²SCAN+rVV10 single points on the same structures for 1099 steps of smaller fragments without spin. Its barriers differed from our DFT code's by a mean 0.004 eV (0.6% of their mean size), and by at most 0.03."], "outcome": "The top is a saddle that was converged on DFT's forces, with a negative curvature along its mode. DFT relaxations from its two sides gave the structures before and after it. Those could stop at 0.05 eV/Å, so either may be a shelf and no true minimum.", "top_above_the_reactants_eV": {"rev-vdW-DF2": 2.41, "r²SCAN+rVV10": 2.63, "optB88-vdW": 2.34, "RPBE": 2.31, "range": "0.32 eV, 13% of their mean size (0.29 eV without RPBE)"}, "reaction_energy_eV": {"rev-vdW-DF2": 1.51, "r²SCAN+rVV10": 1.62, "optB88-vdW": 1.45, "RPBE": 1.26, "range": "0.36 eV, 25% of their mean size (0.17 eV without RPBE)", "signs": "agree"}, "rates": {"about": "By transition-state theory, at kT/h over the highest in free energy of the top and the two sides, with no tunnelling, diffusion or count of equivalent paths. Where two fragments meet, a constant is per site, and is to be multiplied by both coverages. The adsorbate's atoms vibrate harmonically on a rigid slab, with imaginary modes and those under 50 cm⁻¹ raised to that, which understates the entropy of what is loosely bound.", "°C": [200, 300, 400], "forward": {"rev-vdW-DF2_zero_point_change_to_the_top_eV": -0.14, "rev-vdW-DF2_prefactor_over_the_top_at_300_°C_per_s": "1.5e+14", "log10_rate_constant_per_s": {"rev-vdW-DF2": [-10.2, -5.8, -2.7], "r²SCAN+rVV10": [-12.6, -7.8, -4.4], "optB88-vdW": [-9.4, -5.2, -2.2], "RPBE": [-9.1, -4.9, -2.0], "range": [3.5, 2.9, 2.4], "range_without_RPBE": [3.2, 2.6, 2.2]}}, "backward": {"rev-vdW-DF2_zero_point_change_to_the_top_eV": -0.02, "rev-vdW-DF2_prefactor_over_the_top_at_300_°C_per_s": "5.5e+11", "log10_rate_constant_per_s": {"rev-vdW-DF2": [2.4, 4.0, 5.2], "r²SCAN+rVV10": [1.1, 3.0, 4.3], "optB88-vdW": [2.6, 4.2, 5.3], "RPBE": [0.8, 2.7, 4.0], "range": [1.8, 1.5, 1.3], "range_without_RPBE": [1.5, 1.2, 1.0]}}}, "in_rev-vdW-DF2": {"apart": {"Zr(MeCp)(CH3)*": "Zr to 5 Al; C to 1 Al", "Zr(CH3)*": "Zr to 5 Al", "(MeCp)*": "C to 1 Al (×2)"}, "along_the_path": {"before": {"eV_against_the_top_on_the_structures_mesh": -2.41, "parting_Zr1–C13_Å": 2.51, "bonded": "Zr to 5 Al; C to 1 Al"}, "top": {"eV_against_the_top_on_the_structures_mesh": 0.0, "parting_Zr1–C13_Å": 3.15, "bonded": "Zr to 5 Al; C to 1 Al"}, "after": {"eV_against_the_top_on_the_structures_mesh": -0.92, "parting_Zr1–C13_Å": 5.71, "bonded": "Zr to 5 Al; C to 1 Al (×2)"}}, "at_the_top": {"bonds_to_the_slab_Å": {"Zr1–Al(s)": [2.76, 2.87, 2.87, 2.93, 2.95], "C13–Al(s)": [2.4]}, "own_bonds_Å": {"Zr1–C2": 2.25, "C6–C10": 1.49, "C10–C11": 1.38, "C11–C13": 1.45, "C13–C15": 1.43, "C10–C17": 1.45, "C15–C17": 1.41}, "bader_charge_e": -0.03, "bader_charges_e": {"Zr1": 1.22, "C2": -0.52, "C6": 0.03, "C10": -0.02, "C11": -0.08, "C13": -0.36, "C15": -0.09, "C17": -0.23}, "work_function_eV": {"clean": 4.21, "with_it": 4.22}, "largest_move_of_a_slab_atom_Å": 0.39, "wavenumbers_cm-1": "62i 52 58 69 85 105 108 115 123 137 144 155 176 290 310 331 394 466 569 590 613 662 725 754 789 838 910 952 995 997 1020 1039 1086 1198 1213 1311 1329 1358 1359 1366 1370 1402 1425 1507 2811 2868 2947 2957 2992 3014 3022 3046 3108 3110", "structure_Å": "Zr1 0.00 0.00 1.25; C2 0.07 0.44 3.46; H3 0.15 -0.42 4.15; H4 -0.79 1.06 3.78; H5 0.98 1.06 3.58; C6 4.46 -3.11 3.21; H7 4.69 -3.76 4.07; H8 5.18 -3.41 2.41; H9 4.69 -2.07 3.48; C10 3.04 -3.26 2.77; C11 2.08 -2.27 2.76; H12 2.25 -1.24 3.06; C13 0.81 -2.84 2.35; H14 -0.17 -2.46 2.67; C15 1.03 -4.24 2.17; H16 0.26 -5.00 2.01; C17 2.41 -4.50 2.38; H18 2.80 -5.50 2.63; Al(s) -0.07 0.01 -1.51; Al(s) -2.58 0.52 0.11; Al(s) -0.63 2.55 0.10; Al(s) 0.55 -2.60 -0.03; Al(s) 2.47 -0.50 -0.23"}}, "run_times": ["a search for a fragment's poses with the learned potential PET-MAD (102 atoms): 744 s on 16 vCPUs (AMD EPYC).", "a search for a step's saddles with the learned potential PET-MAD (102 atoms): 5,068 s on 16 vCPUs (Intel Xeon).", "rev-vdW-DF2 search for a saddle and its ends in our DFT code, with the learned potential PET-MAD choosing the steps, 2 runs (102 atoms): 1,107 to 1,328 s each on 16 vCPUs (AMD EPYC).", "rev-vdW-DF2 relaxation of a slab in our DFT code (84 atoms): 34 s on 16 vCPUs (Intel Xeon).", "rev-vdW-DF2 single point on a slab in our DFT code, with a search for lower electronic states, 3 runs (84 to 102 atoms): 20 to 758 s each on 16 vCPUs (AMD EPYC, Intel Xeon).", "r²SCAN+rVV10 single point on a slab in our DFT code, with a search for lower electronic states, 2 runs (84 to 102 atoms): 112 to 264 s each on 16 vCPUs (AMD EPYC, Intel Xeon).", "optB88-vdW single point on a slab in our DFT code, with a search for lower electronic states, 2 runs (84 to 102 atoms): 71 to 90 s each on 16 vCPUs (AMD EPYC, Intel Xeon).", "RPBE single point on a slab in our DFT code, with a search for lower electronic states, 2 runs (84 to 102 atoms): 30 to 91 s each on 16 vCPUs (AMD EPYC, Intel Xeon).", "searches for saddles and their ends with a learned potential, and not DFT (102 atoms): 48 s on one shared H100.", "rev-vdW-DF2 force constants of an adsorbate by finite differences in our DFT code, 3 runs (102 atoms): 502 to 1,045 s each on 16 vCPUs (AMD EPYC, Intel Xeon)."]}